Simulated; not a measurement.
{"formula": "Na2Li2NiF6", "space_group": "P-31m", "property": "electric field gradients and quadrupole couplings", "method": {"name": "r²SCAN+U (U = 2.4 eV on Ni)", "program": "our DFT code", "known_error": "In our tests on 74 crystals, none a known magnet or with a U, 83 quadrupole couplings lay typically 10% from the measured ones, but small ones can be far off, and in four salts with nearly degenerate d orbitals Fe's Mössbauer splittings were mostly 1.6 to 3 times too large."}, "notes": ["The gradients are for atoms at rest. Vzz is the tensor's principal value of largest size. A coupling is the size of eQVzz/h, for the isotope's tabulated quadrupole moment Q (Stone, IAEA, INDC(NDS)-0833, 2021).", "The gradient at Ni is less sure than the known error says. In our repeats of gradients over 0.3 × 10²¹ V/m² that passed our other checks, our DFT code's and VASP's sizes differed by over a quarter at 17 of 48 sites of Ni and 12 of 44 of Ir, against 4% of all others.", "The gradients are those of the magnetic state, whose order, uneven filling of the orbitals or slight distortion can give a site a gradient or an asymmetry that the structure's symmetry forbids. Where it makes a site's atoms differ, the largest is given. An NQR line leaves out the hyperfine field of that order, which would split it.", "The remaining notes are on the crystal's structure and ground state.", "In our tests on five chlorides and bromides, the gap in r²SCAN with a U was up to 1.5 eV too narrow. We have tested no fluoride, whose gap may be several eV too narrow.", "r²SCAN+U can choose the wrong magnetic order, or give one to a crystal that really has none."], "caution": "The crystal's structure or ground state is in some doubt; see the notes after the results.", "structure": {"cell": {"a": 5.054, "c": 5.288}, "sites": [["Na", "2c", "1/3", "2/3", 0], ["Li", "2d", "1/3", "2/3", 0.5], ["Ni", "1b", 0, 0, 0.5], ["F", "6k", 0.3362, 0, 0.2918]], "relaxed_in": "r²SCAN+U (U = 2.4 eV on Ni)", "starting_structure": "a calculated one from the Alexandria database"}, "values": {"sites": {"Na": {"Vzz_1e21_V_per_m2": -0.98, "asymmetry": 0.0, "Vzz_axis": "along c", "isotope": "23Na", "quadrupole_coupling_size_MHz": 2.46, "highest_NQR_line_MHz": 1.23}, "Li": {"Vzz_1e21_V_per_m2": 0.086, "asymmetry": 0.0, "isotope": "7Li", "quadrupole_coupling_size_MHz": 0.083, "highest_NQR_line_MHz": 0.041}, "Ni": {"Vzz_1e21_V_per_m2": 0.197, "asymmetry": 0.0, "isotope": "61Ni", "quadrupole_coupling_size_MHz": 0.773, "highest_NQR_line_MHz": 0.386}, "F": {"Vzz_1e21_V_per_m2": 5.05, "asymmetry": 0.18}}}, "ground_state": {"method": "r²SCAN+U", "program": "our DFT code", "energy_above_hull_meV_per_atom": 44, "magnetic_order": "ferromagnetic", "kind_of_order_is_decided_in_this_method": false}, "notes_on_the_results": {"notes": ["The remaining notes are on the crystal's structure and ground state.", "The magnetic order is undecided, since the lowest states are too close to rank with confidence.", "The gap depends on the order: in r²SCAN+U and on the same k-points, another state, with opposed spins and no net moment, has a gap that is 0.06 eV wider."]}, "run_times": {"this_property": ["Our DFT code, r²SCAN+U single point with electric field gradients (11 atoms, 8×8×8 k-mesh, spin-polarised): 40 s on 4 vCPUs (Intel Xeon)."]}}